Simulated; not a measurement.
{"step": "IrO(chd)* → IrO* + chd*", "abbreviations": {"chd": "1,3-cyclohexadiene, C6H8"}, "face": "Ir(111)", "about": "Part of a network of reactions for the thermal atomic layer deposition of Ir on itself. The slab was cut from the crystal at rev-vdW-DF2's lattice (a = 3.859 Å), and is 11.1 Å thick, with its lowest 67% of atoms held. In rev-vdW-DF2's tests of this slab with Cl, CO and an adatom, a finer k-mesh than the energies' moved an energy of adsorption by up to 0.02 eV (1.0%), a wider cell (where the site was the same) by 0.05 eV (2.3%), and more held layers by 0.06 eV (2.9%), where the percentages are of those energies' mean size.", "method": "Plane-wave PAW DFT in our DFT code. rev-vdW-DF2 made the structures and vibrations, from starts that learned potentials proposed, and r²SCAN+rVV10, optB88-vdW and RPBE are single points on those structures. optB88-vdW is close kin to rev-vdW-DF2, so their agreement shows little, and RPBE has no dispersion, so it binds large fragments too weakly. A star marks what is adsorbed. Each fragment is alone in its cell on a clean face, where a film that grows is crowded and rough. Energies are electronic, with no zero-point energy unless they say so. The slab is Ir96, with its lowest 64 atoms held, in a cell of 1.03 nm² by 30 Å, with a dipole correction. Its k-mesh is 2×2 shifted for structures and 3×3 shifted for energies, which are extrapolated from a Gaussian smearing of 0.2 eV. Each energy had a search for lower electronic states. rev-vdW-DF2's also tested for a magnet, and the other methods have spin only where it found one. Wavenumbers are with the slab held still, so by the reduced mass the stretch of a bond to one of its atoms is too low, by up to about half where that atom is much the lighter. Reactants and products are each at their lowest found, and apart, from runs that aren't among those timed here. Atoms count as bonded within 1.22 times the sum of their covalent radii plus 0.1 Å, and hollows of different stacking aren't told apart.", "search": "The learned potential PET-MAD began 32 scans, and refined the lowest, which it also tried at 24 other places. DFT tried 2 of the lowest paths, and a lower one may exist. Moves between sites and conformers are taken to be faster than the step. One calculator jumped between all these structures, which is the likely cause of any warning on its trajectory's energy.", "known_errors": ["Against 15 barriers of small molecules on Ru, Rh, Ir and NiAl, derived from measurements (three are those of functionals that match molecular beams, one of them RPBE), the mean absolute error was 0.41 eV (46% of the mean size) in rev-vdW-DF2, 0.50 (55%) in r²SCAN+rVV10, 0.35 (39%) in optB88-vdW and 0.16 (18%) in RPBE. On average rev-vdW-DF2 put the 7 from the gas 0.56 eV (77%) too low, the 5 splittings on the surface 0.29 eV (31%) too low and the 3 recombinations 0.28 eV (22%) too high. In rev-vdW-DF2, 29 differences between them of over 0.2 eV (0.87 on average) were 58% off, and 86% had the right sign. So rev-vdW-DF2 missed our pass mark (0.2 eV and 25%, with differences under 50% off and 85% right in sign). RPBE met it. Trends between faces are barely tested. No measured case had a halogen, a precursor or a large ligand, or was on Mo or a silicide.", "In all 26 whole reactions that were checked against tabulated enthalpies (of metal halides, carbonyls and RuO₄), all four methods put the way from the gaseous precursor to the film too far uphill, by a mean 1.6 to 1.9 eV a molecule (47% to 57% of the mean size). Their spread doesn't show this error, and how it's shared among the steps is unknown.", "A random 162 steps were searched again on PET-MAD alone, about three times as hard and from another seed. In rev-vdW-DF2 its top was over 0.1 eV lower (about 14% of a typical barrier) in 24, and that much higher in 11. Only 10 of the lower ones were converged saddles that lead to the products, and those were at most 0.5 eV lower.", "As a test of the program alone, VASP made r²SCAN+rVV10 single points on the same structures for 1099 steps of smaller fragments without spin. Its barriers differed from our DFT code's by a mean 0.004 eV (0.6% of their mean size), and by at most 0.03."], "outcome": "The top is a saddle that was converged on DFT's forces, with a negative curvature along its mode. DFT relaxations from its two sides gave the structures before and after it. Those could stop at 0.05 eV/Å, so either may be a shelf and no true minimum.", "top_above_the_reactants_eV": {"rev-vdW-DF2": 1.42, "r²SCAN+rVV10": 1.6, "optB88-vdW": 1.42, "RPBE": 1.63, "range": "0.21 eV, 14% of their mean size (0.18 eV without RPBE)"}, "reaction_energy_eV": {"rev-vdW-DF2": -0.67, "r²SCAN+rVV10": -0.59, "optB88-vdW": -0.64, "RPBE": -0.74, "range": "0.15 eV, 23% of their mean size (0.08 eV without RPBE)", "signs": "agree"}, "rates": {"about": "By transition-state theory, at kT/h over the highest in free energy of the top and the two sides, with no tunnelling, diffusion or count of equivalent paths. Where two fragments meet, a constant is per site, and is to be multiplied by both coverages. The adsorbate's atoms vibrate harmonically on a rigid slab, with imaginary modes and those under 50 cm⁻¹ raised to that, which understates the entropy of what is loosely bound.", "°C": [200, 300, 400], "forward": {"rev-vdW-DF2_zero_point_change_to_the_top_eV": -0.04, "rev-vdW-DF2_prefactor_over_the_top_at_300_°C_per_s": "2.4e+12", "log10_rate_constant_per_s": {"rev-vdW-DF2": [-2.4, 0.2, 2.0], "r²SCAN+rVV10": [-4.3, -1.4, 0.6], "optB88-vdW": [-2.4, 0.2, 2.0], "RPBE": [-4.6, -1.7, 0.4], "range": [2.2, 1.9, 1.6], "range_without_RPBE": [1.9, 1.6, 1.4]}}, "backward": {"rev-vdW-DF2_zero_point_change_to_the_top_eV": -0.03, "rev-vdW-DF2_prefactor_over_the_top_at_300_°C_per_s": "1.7e+12", "log10_rate_constant_per_s": {"rev-vdW-DF2": [-9.8, -6.0, -3.3], "r²SCAN+rVV10": [-10.8, -6.8, -4.0], "optB88-vdW": [-9.4, -5.6, -3.0], "RPBE": [-12.7, -8.4, -5.3], "range": [3.3, 2.8, 2.3], "range_without_RPBE": [1.4, 1.2, 1.0]}}}, "in_rev-vdW-DF2": {"apart": {"IrO(chd)*": "Ir to 3 Ir; C to 1 Ir (×3); O to 1 Ir", "IrO*": "Ir to 3 Ir", "chd*": "C to 1 Ir (×4)"}, "along_the_path": {"before": {"eV_against_the_top_on_the_structures_mesh": -0.91, "parting_Ir1–C14_Å": 2.34, "bonded": "Ir to 4 Ir; C to 1 Ir (×4); O to 1 Ir"}, "top": {"eV_against_the_top_on_the_structures_mesh": 0.0, "parting_Ir1–C14_Å": 3.27, "bonded": "Ir to 3 Ir; C to 1 Ir (×4); O to 1 Ir"}, "after": {"eV_against_the_top_on_the_structures_mesh": -0.83, "parting_Ir1–C14_Å": 3.89, "bonded": "Ir to 3 Ir; C to 1 Ir (×4); O to 1 Ir"}}, "at_the_top": {"bonds_to_the_slab_Å": {"Ir1–Ir(s)": [2.39, 2.57, 3.04], "C2–Ir(s)": [2.28], "C4–Ir(s)": [2.14], "C6–Ir(s)": [2.15], "C14–Ir(s)": [2.18], "O16–Ir(s)": [2.01]}, "own_bonds_Å": {"C2–C4": 1.47, "C4–C6": 1.51, "C6–C8": 1.52, "C8–C11": 1.53, "C2–C14": 1.43, "C11–C14": 1.51, "Ir1–O16": 1.85}, "bader_charge_e": -0.52, "bader_charges_e": {"Ir1": 0.31, "C2": -0.08, "C4": -0.08, "C6": -0.09, "C8": 0.05, "C11": 0.04, "C14": -0.09, "O16": -0.72}, "work_function_eV": {"clean": 5.75, "with_it": 4.64}, "d_band_centre_of_the_bonded_atoms_when_clean_eV": -2.13, "largest_move_of_a_slab_atom_Å": 0.2, "wavenumbers_cm-1": "73i 100 108 110 126 138 153 225 234 334 351 400 437 515 541 599 631 723 812 817 850 868 891 910 949 972 1034 1051 1071 1125 1137 1183 1230 1273 1301 1311 1334 1369 1396 1415 2630 2770 2870 2916 2927 2967 2972 2996", "structure_Å": "Ir1 0.00 0.00 2.02; C2 4.29 0.72 2.20; H3 4.43 -0.35 2.42; C4 5.50 1.55 2.10; H5 6.35 1.21 2.72; C6 5.20 3.03 2.12; H7 6.12 3.60 2.33; C8 4.11 3.43 3.11; H9 4.49 3.19 4.12; H10 3.96 4.52 3.08; C11 2.80 2.69 2.89; H12 2.13 3.28 2.21; H13 2.22 2.63 3.83; C14 2.99 1.29 2.35; H15 2.20 0.57 2.65; O16 -0.96 -1.58 2.10; Ir(s) -0.92 -1.42 0.09; Ir(s) 1.88 -1.32 0.03; Ir(s) 0.54 1.16 0.00; Ir(s) 3.25 1.06 0.20; Ir(s) 6.02 1.08 0.08; Ir(s) 4.66 3.45 0.08"}}, "doubts": ["Some of these results are doubtful; see the notes after them."], "notes_on_the_results": {"doubts": ["IrO(chd)* has a ring that lies on the slab, and holds its Ir by only one carbon, so it's well on the way to splitting."]}, "run_times": ["a search for a fragment's poses with the learned potential PET-MAD (112 atoms): 276 s on 16 vCPUs (AMD EPYC).", "a search for a step's saddles with the learned potential PET-MAD (112 atoms): 1,456 s on 16 vCPUs (AMD EPYC).", "rev-vdW-DF2 search for a saddle and its ends in our DFT code, with the learned potential PET-MAD choosing the steps (112 atoms): 1,007 s on 16 vCPUs (AMD EPYC).", "rev-vdW-DF2 relaxation of a slab in our DFT code (96 atoms): 58 s on 16 vCPUs (AMD EPYC).", "rev-vdW-DF2 single point on a slab in our DFT code, with a search for lower electronic states, 3 runs (96 to 112 atoms): 37 to 508 s each on 16 vCPUs (AMD EPYC).", "r²SCAN+rVV10 single point on a slab in our DFT code, with a search for lower electronic states, 2 runs (96 to 112 atoms): 222 to 276 s each on 16 vCPUs (AMD EPYC).", "optB88-vdW single point on a slab in our DFT code, with a search for lower electronic states, 2 runs (96 to 112 atoms): 64 to 70 s each on 16 vCPUs (AMD EPYC).", "RPBE single point on a slab in our DFT code, with a search for lower electronic states, 2 runs (96 to 112 atoms): 52 to 58 s each on 16 vCPUs (AMD EPYC).", "rev-vdW-DF2 force constants of an adsorbate by finite differences in our DFT code, 3 runs (112 atoms): 716 to 808 s each on 16 vCPUs (AMD EPYC)."]}